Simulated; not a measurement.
{"formula": "AgCuHgSiS4", "space_group": "I-4", "property": "point defect", "of": {"defect": "Li on Hg's site"}, "method": {"name": "HSE06 supercell at one k-point, with the atoms held where r²SCAN left them after a search in PBEsol, and corrected for its size", "program": "VASP 6.6.1, with our DFT code for the band gap and the permittivities, and pydefect 0.10.1 for the correction", "known_error": "Only two deep acceptors' levels were checked, which were 0.06 and 0.13 eV deeper than measured."}, "notes": ["Charges from +1 to −1 were calculated, in a supercell of 48 atoms whose images lie 10.3 Å apart. There, at one mean-value k-point, away from Γ, VASP relaxed seven defect structures with PBEsol, and then, with r²SCAN, the best at each charge that the defect held. A relaxation stops, often at its first step in the second functional, once it is predicted to gain under 4 meV more in the first or 8 meV in the second, and that gain is counted. One that runs out of steps may have up to 50 meV left. The size correction (after Kumagai and Oba) uses a static permittivity of 10.4 to 15.5 by axis.", "Only the nearest neighbours are listed, so longer bonds may be left out.", "A shallow level's depth isn't the hybrid's own, since the model takes its mass and permittivity from the study in r²SCAN.", "The remaining notes are on the crystal's structure and ground state.", "r²SCAN puts Cu's and Ag's filled d levels too high, so such a compound's gap is typically 0.6 to 1.1 eV too narrow, and can close."], "caution": "Some of these results are doubtful; see the notes after them.", "structure": {"cell": {"a": 5.574, "c": 10.657}, "sites": [["Ag", "2a", 0, 0, 0], ["Cu", "2b", 0, 0, 0.5], ["Hg", "2c", 0, 0.5, 0.25], ["Si", "2d", 0, 0.5, 0.75], ["S", "8g", 0.197, 0.2662, 0.6277]], "relaxed_in": "r²SCAN", "starting_structure": "a calculated one from the Open Quantum Materials Database"}, "values": {"host_band_gap_eV": 1.46, "stable_charges": [0, -1], "transition_levels": [{"charges": "0/-1", "above_valence_band_eV": 0.06, "below_conduction_band_eV": 1.4, "kind": "shallow acceptor"}]}, "ground_state": {"method": "r²SCAN", "program": "our DFT code", "energy_above_hull_meV_per_atom": 7, "magnetic_order": "none"}, "notes_on_the_results": {"notes": ["VASP then ran HSE06 on two of the defect's structures and on the perfect cell, with the atoms held. Those are the states that were stable in r²SCAN or might become so, and the hybrid hasn't tested any other charge. The valence-band top is the perfect cell's highest level, moved by r²SCAN's step from its k-point to the true top, and the gap of 1.5 eV is HSE06's by our DFT code. These values leave out spin–orbit coupling, which narrows the ground state's gap by 0.03 eV.", "As the Fermi level rises through the gap, the defect's charge goes from 0 to −1. (0/−1) is shallow: no deeper state of its hole was found, and a hydrogen-like model with a calculated band mass of 0.84 free-electron masses binds it by roughly 0.062 eV. No positive state was found to be stable in the gap.", "Counting from the valence-band top, the study from r²SCAN's energies, in the same gap, has (0/−1) shallow, about 0.062 eV from the valence-band top by a hydrogen-like model.", "At a charge of −1, it has 4 S at 2.53 Å, where Hg had 4 S at 2.60 Å.", "In HSE06 some of the charge is in a band at a charge of 0, so that state is left out.", "These further numbers aren't settled. A state at a charge of 0 isn't counted, since some of the charge is in a band. If it is counted, then by HSE06's own states, at 0 and −1, (0/−1) lies 0.26 eV above the valence-band top. The energy of so spread a hole depends on the cell. At its one k-point, the perfect crystal's highest filled level lies 0.07 eV below the valence-band top, and the hole gains up to 0.13 eV by exchange with itself."]}, "run_times": {"this_property": ["Our DFT code, r²SCAN single point (8 atoms, 4×4×4 k-mesh): 6 s on 4 vCPUs (AMD EPYC).", "Our DFT code, HSE06 single point with band energies (8 atoms, 5×5×5 k-mesh, bands at 2 k-points): 60 s on 16 vCPUs (AMD EPYC).", "Our DFT code, r²SCAN single point with band energies (8 atoms, 128 k-points, bands at 4 k-points): 11 s on 4 vCPUs (AMD EPYC).", "Our DFT code, r²SCAN DFPT Γ-point phonons, permittivity and Born charges with their ground state (8 atoms, 245 k-points, 980-point k-mesh for the density and further k-points of its own for the field's response): 62 s on 16 vCPUs (AMD EPYC).", "pydefect, finite-size charge corrections, 7 runs: 2 to 3 s each on 4 vCPUs, summing to 15 s.", "Its runs, timed or not, include those on the perfect crystal, and the semilocal search for the defect's structures."]}}